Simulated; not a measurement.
{"formula": "BiSbOS2", "space_group": "P4/nmm", "property": "spin–orbit splittings at the band edges", "method": {"name": "r²SCAN with spin–orbit coupling", "program": "dft", "known_error": "In our tests on 11 semiconductors with no atom heavier than tellurium, r²SCAN's split-off energies were typically 5% under the measured ones (in Carrier and Wei, arXiv:cond-mat/0403409), while its gaps are usually too narrow, and its spin splittings have had only one test against measurement (Sakano et al., arXiv:1205.3005)."}, "notes": ["The bands, and so the gap, were made self-consistent with spin–orbit coupling, with no atom moved.", "The crystal has an inversion, which with time reversal keeps every level twofold, so no band's spins are split.", "Coordinates of k are in the reciprocal axes of the conventional cell.", "The remaining notes are on the crystal's structure and ground state.", "The ground state's two gaps alone don't show whether spin–orbit coupling has inverted the bands.", "Without spin–orbit coupling, the gap in r²SCAN+rVV10 of a compound of Pb, Bi or Po can be far wider than the real one, as it is in PbTe and Bi₂Te₃.", "With spin–orbit coupling a gap in r²SCAN+rVV10 is usually too narrow, unless the bands are inverted, so it needn't be nearer the real one than the gap without."], "caution": "Some of these results are doubtful; see the notes after them.", "structure": {"origin_choice": 2, "cell": {"a": 3.894, "c": 13.697}, "sites": [["Bi", "2c", 0.25, 0.25, 0.0927], ["Sb", "2c", 0.25, 0.25, 0.6332], ["O", "2a", 0.75, 0.25, 0], ["S", "2c", 0.25, 0.25, 0.3842], ["S", "2c", 0.25, 0.25, 0.8083]], "relaxed_in": "r²SCAN+rVV10", "starting_structure": "a calculated one from the Alexandria database"}, "values": {"r²SCAN_gap_without_the_coupling_eV": 0.32, "r²SCAN_gap_with_the_coupling_eV": 0.19, "valence_top_at": "near k = (0.48, 0, 0)", "conduction_bottom_at": "near k = (0.48, 0, 0)", "valence_spin_splitting_meV": 0, "valence_spin_splitting_coefficient_α_eV_Å": 0, "conduction_spin_splitting_meV": 0, "conduction_spin_splitting_coefficient_α_eV_Å": 0}, "ground_state": {"method": "r²SCAN+rVV10", "program": "dft", "energy_above_hull_meV_per_atom": 29, "magnetic_order": "none"}, "notes_on_the_results": {"notes": ["In so narrow a gap the coupling may have inverted the bands, which this calculation doesn't check.", "Without the coupling, neither edge is a threefold level that lies clear of the other bands, so no split-off energy is given."]}, "run_times": {"this_property": ["r²SCAN single point, 2 runs (10 atoms): 7 s (50 k-points) and 8 s (196 k-points) on 4 vCPUs (AMD EPYC).", "r²SCAN single point with band energies, 5 runs (10 atoms, 128 k-points): from 8 s (bands at 4 k-points) to 16 s (bands at 87 k-points) on 4 vCPUs (AMD EPYC), summing to 60 s.", "r²SCAN+SOC single point with band energies (10 atoms, 72 k-points, with a search for the band edges over many further k-points): 18 s on 16 vCPUs (Intel Xeon).", "Together these used 9.8 vCPU-minutes."]}}